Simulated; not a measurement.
{"step": "CH3C(O)2CHC(CH3)O* → CH3C(O)2CHC(CH2)O* + H*", "face": "Ir(100)", "about": "Part of a network of reactions for the thermal atomic layer deposition of Ir on itself. The slab was cut from the crystal at rev-vdW-DF2's lattice (a = 3.859 Å), and is 7.7 Å thick, with its lowest 60% of atoms held. In rev-vdW-DF2 its surface energy is 22% above that of the lowest face that was tried, (111). In rev-vdW-DF2's tests of this slab with Cl, CO and an adatom, a finer k-mesh than the energies' moved an energy of adsorption by up to 0.009 eV (0.5%), a wider cell (where the site was the same) by 0.02 eV (0.9%), and more held layers by 0.06 eV (3.3%), where the percentages are of those energies' mean size. This face is as it was cut. A real clean Ir(100) takes on a denser, nearly hexagonal top layer, which many adsorbates undo, and which wasn't calculated.", "method": "Plane-wave PAW DFT in our DFT code. rev-vdW-DF2 made the structures and vibrations, from starts that learned potentials proposed, and r²SCAN+rVV10, optB88-vdW and RPBE are single points on those structures. optB88-vdW is close kin to rev-vdW-DF2, so their agreement shows little, and RPBE has no dispersion, so it binds large fragments too weakly. A star marks what is adsorbed. Each fragment is alone in its cell on a clean face, where a film that grows is crowded and rough. Energies are electronic, with no zero-point energy unless they say so. The slab is Ir80, with its lowest 48 atoms held, in a cell of 1.19 nm² by 25 Å, with a dipole correction. Its k-mesh is 2×2 shifted for structures and 3×3 shifted for energies, which are extrapolated from a Gaussian smearing of 0.2 eV. Each energy had a search for lower electronic states. rev-vdW-DF2's also tested for a magnet, and the other methods have spin only where it found one. Wavenumbers are with the slab held still, so by the reduced mass the stretch of a bond to one of its atoms is too low, by up to about half where that atom is much the lighter. Reactants and products are each at their lowest found, and apart, from runs that aren't among those timed here. Atoms count as bonded within 1.22 times the sum of their covalent radii plus 0.1 Å, and hollows of different stacking aren't told apart.", "search": "The learned potential PET-MAD began 18 scans and 40 guesses with the bonds half made, and refined the lowest, which it also tried at 24 other places. Another learned potential climbed from 32 copies of the lowest tops. DFT tried 2 of the lowest paths, and a lower one may exist. Moves between sites and conformers are taken to be faster than the step. One calculator jumped between all these structures, which is the likely cause of any warning on its trajectory's energy.", "known_errors": ["Against 15 barriers of small molecules on Ru, Rh, Ir and NiAl, derived from measurements (three are those of functionals that match molecular beams, one of them RPBE), the mean absolute error was 0.41 eV (46% of the mean size) in rev-vdW-DF2, 0.50 (55%) in r²SCAN+rVV10, 0.35 (39%) in optB88-vdW and 0.16 (18%) in RPBE. On average rev-vdW-DF2 put the 7 from the gas 0.56 eV (77%) too low, the 5 splittings on the surface 0.29 eV (31%) too low and the 3 recombinations 0.28 eV (22%) too high. In rev-vdW-DF2, 29 differences between them of over 0.2 eV (0.87 on average) were 58% off, and 86% had the right sign. So rev-vdW-DF2 missed our pass mark (0.2 eV and 25%, with differences under 50% off and 85% right in sign). RPBE met it. Trends between faces are barely tested. No measured case had a halogen, a precursor or a large ligand, or was on Mo or a silicide.", "A random 162 steps were searched again on PET-MAD alone, about three times as hard and from another seed. In rev-vdW-DF2 its top was over 0.1 eV lower (about 14% of a typical barrier) in 24, and that much higher in 11. Only 10 of the lower ones were converged saddles that lead to the products, and those were at most 0.5 eV lower.", "As a test of the program alone, VASP made r²SCAN+rVV10 single points on the same structures for 1099 steps of smaller fragments without spin. Its barriers differed from our DFT code's by a mean 0.004 eV (0.6% of their mean size), and by at most 0.03."], "outcome": "The top is a saddle that was converged on DFT's forces, with a negative curvature along its mode. DFT relaxations from its two sides gave the structures before and after it. Those could stop at 0.05 eV/Å, so either may be a shelf and no true minimum.", "top_above_the_reactants_eV": {"rev-vdW-DF2": 0.39, "r²SCAN+rVV10": 0.31, "optB88-vdW": 0.46, "RPBE": 0.44, "range": "0.15 eV, 38% of their mean size (0.15 eV without RPBE)"}, "reaction_energy_eV": {"rev-vdW-DF2": -0.69, "r²SCAN+rVV10": -0.85, "optB88-vdW": -0.63, "RPBE": -0.6, "range": "0.25 eV, 36% of their mean size (0.22 eV without RPBE)", "signs": "agree"}, "rates": {"about": "By transition-state theory, at kT/h over the highest in free energy of the top and the two sides, with no tunnelling, diffusion or count of equivalent paths. Where two fragments meet, a constant is per site, and is to be multiplied by both coverages. The adsorbate's atoms vibrate harmonically on a rigid slab, with imaginary modes and those under 50 cm⁻¹ raised to that, which understates the entropy of what is loosely bound.", "°C": [200, 300, 400], "forward": {"rev-vdW-DF2_zero_point_change_to_the_top_eV": -0.13, "rev-vdW-DF2_prefactor_over_the_top_at_300_°C_per_s": "8.7e+12", "log10_rate_constant_per_s": {"rev-vdW-DF2": [10.0, 10.6, 11.0], "r²SCAN+rVV10": [10.9, 11.3, 11.6], "optB88-vdW": [9.3, 10.0, 10.5], "RPBE": [9.6, 10.2, 10.6], "range": [1.6, 1.3, 1.1], "range_without_RPBE": [1.6, 1.3, 1.1]}}, "backward": {"rev-vdW-DF2_zero_point_change_to_the_top_eV": 0.0, "rev-vdW-DF2_prefactor_over_the_top_at_300_°C_per_s": "1.3e+13", "log10_rate_constant_per_s": {"rev-vdW-DF2": [1.6, 3.7, 5.1], "r²SCAN+rVV10": [0.7, 2.9, 4.5], "optB88-vdW": [1.5, 3.5, 5.0], "RPBE": [2.1, 4.0, 5.4], "range": [1.4, 1.1, 0.9], "range_without_RPBE": [0.9, 0.8, 0.6]}}}, "in_rev-vdW-DF2": {"apart": {"CH3C(O)2CHC(CH3)O*": "C to 1 Ir (×2); O to 2 Ir (×2); O to 1 Ir", "CH3C(O)2CHC(CH2)O*": "C to 1 Ir (×2); O to 2 Ir (×2); O to 1 Ir", "H*": "H to 2 Ir"}, "along_the_path": {"before": {"eV_against_the_top_on_the_structures_mesh": -0.24, "parting_C1–H4_Å": 1.1, "bonded": "O to 2 Ir (×2); C to 1 Ir; O to 1 Ir"}, "top": {"eV_against_the_top_on_the_structures_mesh": 0.0, "parting_C1–H4_Å": 1.33, "bonded": "C to 1 Ir (×2); H to 1 Ir; O to 2 Ir (×2); O to 1 Ir"}, "after": {"eV_against_the_top_on_the_structures_mesh": -0.81, "parting_C1–H4_Å": 2.31, "bonded": "C to 1 Ir (×2); H to 2 Ir; O to 2 Ir (×2); O to 1 Ir"}}, "at_the_top": {"bonds_to_the_slab_Å": {"C1–Ir(s)": [2.35], "H4–Ir(s)": [1.73], "O6–Ir(s)": [2.18, 2.21], "C7–Ir(s)": [2.1], "O14–Ir(s)": [2.1, 2.1], "O15–Ir(s)": [2.01]}, "own_bonds_Å": {"C1–H4": 1.33, "C1–C5": 1.48, "C5–O6": 1.34, "C5–C7": 1.46, "C7–C9": 1.55, "C9–C10": 1.53, "C9–O14": 1.48, "C9–O15": 1.38}, "bader_charge_e": -1.18, "bader_charges_e": {"C1": -0.09, "C5": 0.56, "O6": -1.01, "C7": -0.1, "C9": 0.94, "C10": 0.04, "O14": -0.89, "O15": -0.96}, "work_function_eV": {"clean": 5.81, "with_it": 4.81}, "d_band_centre_of_the_bonded_atoms_when_clean_eV": -2.02, "largest_move_of_a_slab_atom_Å": 0.14, "wavenumbers_cm-1": "439i 134 149 165 212 226 233 247 304 315 344 379 405 455 507 544 560 602 642 664 763 813 869 899 909 931 1033 1095 1102 1118 1133 1171 1259 1322 1342 1393 1422 1430 1773 2955 2959 3002 3036 3041 3072", "structure_Å": "C1 0.00 0.00 2.42; H2 0.68 0.62 3.02; H3 -0.95 -0.20 2.92; H4 -0.27 1.06 1.67; C5 0.71 -1.21 1.95; O6 2.01 -1.06 1.67; C7 0.12 -2.55 2.05; H8 -0.82 -2.57 2.61; C9 0.92 -3.84 2.36; C10 1.31 -3.94 3.83; H11 0.41 -3.94 4.46; H12 1.96 -3.09 4.10; H13 1.86 -4.88 3.99; O14 2.19 -3.89 1.61; O15 0.13 -4.93 2.03; Ir(s) -0.36 0.30 0.12; Ir(s) 2.49 -2.48 0.08; Ir(s) 2.48 0.37 0.06; Ir(s) -0.35 -2.46 0.01; Ir(s) 2.47 -5.28 0.06; Ir(s) -0.33 -5.19 0.09"}}, "run_times": ["a search for a fragment's poses with the learned potential PET-MAD (95 atoms): 919 s on 16 vCPUs (AMD EPYC).", "a search for a step's saddles with the learned potential PET-MAD (95 atoms): 856 s on 16 vCPUs (AMD EPYC).", "rev-vdW-DF2 search for a saddle and its ends in our DFT code, with the learned potential PET-MAD choosing the steps (95 atoms): 864 s on 16 vCPUs (Intel Xeon).", "rev-vdW-DF2 relaxation of a slab in our DFT code (80 atoms): 58 s on 16 vCPUs (Intel Xeon).", "rev-vdW-DF2 single point on a slab in our DFT code, with a search for lower electronic states, 3 runs (80 to 95 atoms): 29 to 641 s each on 16 vCPUs (AMD EPYC).", "r²SCAN+rVV10 single point on a slab in our DFT code, with a search for lower electronic states, 2 runs (80 to 95 atoms): 193 to 632 s each on 16 vCPUs (AMD EPYC, Intel Xeon).", "optB88-vdW single point on a slab in our DFT code, with a search for lower electronic states, 2 runs (80 to 95 atoms): 49 to 87 s each on 16 vCPUs (AMD EPYC).", "RPBE single point on a slab in our DFT code, with a search for lower electronic states, 2 runs (80 to 95 atoms): 56 to 196 s each on 16 vCPUs (AMD EPYC, Intel Xeon).", "searches for saddles and their ends with a learned potential, and not DFT (95 atoms): 7 s on one shared H100.", "rev-vdW-DF2 force constants of an adsorbate by finite differences in our DFT code, 3 runs (95 atoms): 779 to 1,980 s each on 16 vCPUs (Intel Xeon)."]}